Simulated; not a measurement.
{"formula": "K3ThF8", "space_group": "Pm-3m", "property": "band gap", "method": {"name": "HSE06, without phonons or spin–orbit coupling", "program": "The DFT code, with its own PAW data", "known_error": "We have no test on such magnets, and in our tests on 44 magnetic insulators of 3d metals HSE06 missed the measured gap by 0.7 eV on average."}, "notes": ["HSE06 with spin–orbit coupling isn't set up here for magnets.", "Spin–orbit coupling, which is left out, may change this gap.", "The remaining notes are on the crystal's structure and ground state.", "r²SCAN can give a metal moments that are too large, or that the real one lacks, and can choose the wrong order."], "caution": "The crystal's structure or ground state is in some doubt; see the notes after the results.", "structure": {"cell": {"a": 6.006}, "sites": [["K", "3c", 0, 0.5, 0.5], ["Th", "1a", 0, 0, 0], ["F", "8g", 0.2243, 0.2243, 0.2243]], "relaxed_in": "r²SCAN", "starting_structure": "a calculated one from the Alexandria database"}, "values": {"band_gap_eV": 0.25, "gap_type": null, "least_direct_gap_eV": null, "band_gap_with_spin_orbit_eV": null, "sizes_of_the_largest_moments_within_atomic_spheres_μB": {"F": 0.13}}, "ground_state": {"method": "r²SCAN", "program": "dft", "energy_above_hull_meV_per_atom": 69, "band_gap_eV": 0.0, "band_gap_with_spin_orbit_eV": 0.0, "magnetic_order": "ferromagnetic", "kind_of_order_is_decided_in_this_method": false}, "notes_on_the_results": {"notes": ["By itself the majority spin has a gap of 9.29 eV, and the minority spin one of 0.25.", "The band edges were sought over the whole zone, but the least direct gap wasn't.", "HSE06's state is the lowest that the DFT code found in a search among other orbitals, spin states and valences, in the ground state's cell and magnetic order.", "It lies 12 meV per atom below the state that HSE06 reaches without a search, which has no gap.", "Its electrons have less symmetry than the structure, which wasn't relaxed in that state.", "A distortion would probably widen the gap.", "The search can miss a lower state, and doesn't try orders of the charges or orbitals that need a larger cell.", "The gap is from a k-mesh of 125 points, and changes by under 1% on one of 343.", "The remaining notes are on the crystal's structure and ground state.", "The ground state's Fermi level lies about 0.1 eV below a gap of about 7.7 eV, with 1 hole between them for every 12 atoms. The crystal's carriers and moments are those of holes in its anions' p bands. A functional without exact exchange spreads such holes too far, and so can a hybrid on the same symmetric structure. A real crystal would probably trap them, on single anions or in bonds between two, and not be a magnetic metal.", "Spin–orbit coupling takes the ground state's density of states at the Fermi level from 0.86 to 1.21 per eV per atom. So large a change may come from a sharp peak, and is then unreliable."]}, "run_times": {"this_property": ["HSE06 single point (12 atoms, 5×5×5 k-mesh, spin-polarised): 22 s on 16 vCPUs (Intel Xeon).", "HSE06 search for a lower state of the electrons (12 atoms, 5×5×5 k-mesh, spin-polarised): 3.9 min on 16 vCPUs (Intel Xeon).", "HSE06 single point with a search for the band edges (12 atoms, 5×5×5 k-mesh, spin-polarised): 43 s on 16 vCPUs (Intel Xeon).", "HSE06 single point with a search for the band edges, on a denser k-mesh (12 atoms, 7×7×7 k-mesh, spin-polarised): 85 s on 16 vCPUs (Intel Xeon).", "Together these used 1.7 vCPU-hours."]}}